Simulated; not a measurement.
{"material": "amorphous Mg₀.₆Hf₀.₄O₀.₈₅N₀.₃₇ on SiGe", "family": "amorphous insulators on silicon, germanium and other cubic channels", "design": {"channel": "SiGe", "host": "Mg", "guest": "Hf", "share": 0.4, "nitrogen": 0.3}, "what": "one periodic stack of amorphous Mg₀.₆Hf₀.₄O₀.₈₅N₀.₃₇ and SiGe(001), with two interfaces", "formula": "Hf26Mg39Ge44N28O65Si44", "method": "A stack is periodic, with two abrupt interfaces on SiGe(001), and has no native oxide, interlayer, hydrogen or fixed charge. The insulator has just enough extra anions to take the electrons of the faces' cut bonds. The channel is an unstrained, ordered cell of eight atoms, and not a random alloy. The insulator was melted and quenched between the faces by the learned potential PET-MAD, with every mass set to 25 u, under restraints that keep the channel whole, its back bonds free of anions, the anions apart and the film unpolarised. Then r²SCAN relaxed it for up to about eight steps at one k-point, with the channel's inner planes held, and lined up the two sides by the potentials at their atoms. The insulator's edges are medians over 6 cells of the glass alone, which PET-MAD quenched and r²SCAN relaxed. They are from PBE0 with 1/ε∞ of exact exchange, in one snapshot of PET-MAD's zero-point and 300 K vibrations. The channel's edges are HSE06's at r²SCAN's lattice, with the valence edge raised as spin–orbit coupling raises r²SCAN's. The code is our DFT code, but for the channel's lattice and spin–orbit shift and the glass's ε∞, which are VASP's.", "check_against_measurements": {"summary": "This method failed its check, against internal photoemission from one group on 12 channels and photoemission from seven groups on silicon. Between channels, a change in the insulator's conduction edge over the channel's valence edge was 0.68 eV off (root mean square), where 0.5 was allowed and predicting no change gives 0.70. A change of insulator was 0.69 eV off for electrons, against 0.64, and 0.87 for holes, against 0.92. Without silica, both were about twice as far off as predicting no change. Against internal photoemission, the conduction edges of insulators other than silica lay 0.5 eV too low on silicon, on average, and 0.5 eV too high on germanium. Barriers for holes were 0.7 eV too high on average, and Al₂O₃'s and HfO₂'s on silicon 0.9 to 2.3 eV too high. Nine of the alloy channels weren't compared, SiGe among them. The channel's gap, which the barrier for electrons subtracts, is unchecked, as are the density, the permittivity and the bonds.", "properties": {}}, "caveats": ["The potential feels no long-range field, and it sets where the ions near the interface end up, and so the interface's dipole. Melting eight pairs again in r²SCAN moved their mean barriers by up to 0.7 eV, and the standard errors leave that out.", "A stack has a gap if r²SCAN gives it over 0.3 eV at its one k-point. The others are averaged in, and the mean is unsound if they are the majority.", "By our own rule, a cell is partly crystallised if its cations' strongest Bragg peak is over half a perfect crystal's. Glassy ones have 0.15 to 0.4 of it, and some lie between.", "The hybrid's gaps of these glasses can miss those of real films by about 2 eV either way. Silica's is 9.9 eV against a measured 8.9 (Afanas'ev and Stesmans, 2000)."], "this_stack": {"electron_barrier_ev": 1.897, "hole_barrier_ev": 1.539, "r2scan_gap_at_one_k_point_ev": 0.397}, "mean_of_all_stacks": {"electron_barrier_ev": 1.57, "hole_barrier_ev": 1.868, "percent_with_a_gap": 70.0}, "partly_crystallised": false, "strongest_bragg_peak_of_the_cations": 0.168, "mean_atom_of_the_channel_faces": {"bonds_to_insulator_anions": 1.875, "bonds_to_insulator_cations": 0.25, "bonds_along_the_face": 0.0, "share_with_under_four_bonds": 0.125}, "largest_force_left_ev_angstrom": 0.299, "quench_ps": 13.8, "structure_from_learned_potential": {"lattice_angstrom": [[11.106, 0.0, 0.0], [0.0, 11.106, 0.0], [0.0, 0.0, 32.405]], "sites_fractional": [["Si", 0.0437, 0.0341, 0.4229], ["Ge", 0.2514, 0.2389, 0.4135], ["Si", 0.0034, 0.4195, 0.4432], ["Ge", 0.2472, 0.7579, 0.4342], ["Si", 0.457, 0.9702, 0.437], ["Ge", 0.7724, 0.269, 0.4294], ["Si", 0.4406, 0.439, 0.4418], ["Ge", 0.7835, 0.7405, 0.4292], ["Si", 0.1154, 0.3805, 0.382], ["Ge", 0.3909, 0.1044, 0.3809], ["Si", 0.1253, 0.8707, 0.3844], ["Ge", 0.37, 0.612, 0.3939], ["Si", 0.6051, 0.3701, 0.393], ["Ge", 0.8868, 0.1309, 0.3839], ["Si", 0.6198, 0.8695, 0.3955], ["Ge", 0.9003, 0.6036, 0.3863], ["Si", 0.0029, 0.2524, 0.3399], ["Ge", 0.2457, 0.9962, 0.3409], ["Si", 0.0003, 0.7495, 0.3424], ["Ge", 0.248, 0.505, 0.3433], ["Si", 0.5062, 0.2469, 0.3434], ["Ge", 0.7442, 0.9973, 0.3469], ["Si", 0.5036, 0.7417, 0.3485], ["Ge", 0.7404, 0.4988, 0.3465], ["Si", 0.1223, 0.125, 0.2999], ["Ge", 0.3778, 0.375, 0.2999], ["Si", 0.1223, 0.625, 0.2999], ["Ge", 0.3778, 0.875, 0.2999], ["Si", 0.6223, 0.125, 0.2999], ["Ge", 0.8778, 0.375, 0.2999], ["Si", 0.6223, 0.625, 0.2999], ["Ge", 0.8778, 0.875, 0.2999], ["Si", 0.0027, 0.0, 0.257], ["Ge", 0.2472, 0.25, 0.257], ["Si", 0.0027, 0.5, 0.257], ["Ge", 0.2472, 0.75, 0.257], ["Si", 0.5027, 0.0, 0.257], ["Ge", 0.7472, 0.25, 0.257], ["Si", 0.5027, 0.5, 0.257], ["Ge", 0.7472, 0.75, 0.257], ["Si", 0.1223, 0.375, 0.2142], ["Ge", 0.3778, 0.125, 0.2142], ["Si", 0.1223, 0.875, 0.2142], ["Ge", 0.3778, 0.625, 0.2142], ["Si", 0.6223, 0.375, 0.2142], ["Ge", 0.8778, 0.125, 0.2142], ["Si", 0.6223, 0.875, 0.2142], ["Ge", 0.8778, 0.625, 0.2142], ["Si", 0.0027, 0.25, 0.1714], ["Ge", 0.2472, 0.0, 0.1714], ["Si", 0.0027, 0.75, 0.1714], ["Ge", 0.2472, 0.5, 0.1714], ["Si", 0.5027, 0.25, 0.1714], ["Ge", 0.7472, 0.0, 0.1714], ["Si", 0.5027, 0.75, 0.1714], ["Ge", 0.7472, 0.5, 0.1714], ["Si", 0.1223, 0.125, 0.1285], ["Ge", 0.3778, 0.375, 0.1285], ["Si", 0.1223, 0.625, 0.1285], ["Ge", 0.3778, 0.875, 0.1285], ["Si", 0.6223, 0.125, 0.1285], ["Ge", 0.8778, 0.375, 0.1285], ["Si", 0.6223, 0.625, 0.1285], ["Ge", 0.8778, 0.875, 0.1285], ["Si", 0.003, 0.0022, 0.0842], ["Ge", 0.2512, 0.245, 0.0853], ["Si", 0.9971, 0.5069, 0.0859], ["Ge", 0.2495, 0.7518, 0.0857], ["Si", 0.5046, 0.9998, 0.085], ["Ge", 0.7528, 0.2497, 0.0835], ["Si", 0.5097, 0.4979, 0.084], ["Ge", 0.745, 0.7493, 0.0821], ["Si", 0.1267, 0.3826, 0.0479], ["Ge", 0.3765, 0.1164, 0.0414], ["Si", 0.1308, 0.8834, 0.0421], ["Ge", 0.405, 0.6482, 0.0446], ["Si", 0.6283, 0.3732, 0.0382], ["Ge", 0.8972, 0.1386, 0.0392], ["Si", 0.6282, 0.8863, 0.0387], ["Ge", 0.8756, 0.6249, 0.0376], ["Si", 0.0162, 0.2874, 0.9954], ["Ge", 0.2595, 0.9883, 0.9902], ["Si", 0.0274, 0.7393, 0.0012], ["Ge", 0.2479, 0.5321, 0.0124], ["Si", 0.5184, 0.2253, 0.9996], ["Ge", 0.7377, 0.0417, 0.9979], ["Si", 0.4961, 0.7888, 0.9909], ["Ge", 0.7768, 0.4723, 0.9889], ["Mg", 0.3065, 0.709, 0.8283], ["N", 0.606, 0.6914, 0.7227], ["O", 0.213, 0.6999, 0.904], ["O", 0.2902, 0.0557, 0.7559], ["Hf", 0.7923, 0.2927, 0.65], ["O", 0.494, 0.4954, 0.4849], ["O", 0.0556, 0.5191, 0.4765], ["O", 0.557, 0.9454, 0.7042], ["Hf", 0.1337, 0.9933, 0.5659], ["Mg", 0.9036, 0.4124, 0.5644], ["O", 0.271, 0.3357, 0.8877], ["O", 0.4489, 0.2749, 0.9579], ["O", 0.9639, 0.013, 0.465], ["O", 0.3788, 0.2691, 0.7095], ["O", 0.6972, 0.5524, 0.8563], ["Mg", 0.1008, 0.2791, 0.5945], ["Hf", 0.4178, 0.6933, 0.7341], ["Hf", 0.0047, 0.7028, 0.8048], ["Hf", 0.7012, 0.5389, 0.7103], ["Hf", 0.0537, 0.3546, 0.6826], ["O", 0.8843, 0.1288, 0.6529], ["Mg", 0.0485, 0.0513, 0.6619], ["Mg", 0.6216, 0.8054, 0.6734], ["O", 0.974, 0.5805, 0.5704], ["O", 0.8938, 0.3603, 0.9817], ["Mg", 0.7949, 0.1406, 0.9066], ["Hf", 0.1361, 0.7086, 0.5759], ["N", 0.5376, 0.7204, 0.9475], ["Mg", 0.0448, 0.696, 0.4785], ["N", 0.7396, 0.9185, 0.633], ["N", 0.0152, 0.8856, 0.6958], ["Hf", 0.8296, 0.0469, 0.5951], ["O", 0.8563, 0.408, 0.4392], ["O", 0.8296, 0.6633, 0.6666], ["Mg", 0.145, 0.3814, 0.509], ["Mg", 0.4743, 0.9081, 0.8351], ["Mg", 0.7023, 0.0399, 0.6818], ["O", 0.751, 0.4699, 0.5456], ["Mg", 0.8769, 0.8725, 0.9299], ["Mg", 0.3834, 0.9467, 0.7212], ["N", 0.2485, 0.8619, 0.5876], ["O", 0.1022, 0.3711, 0.7437], ["O", 0.4176, 0.4964, 0.6521], ["Hf", 0.3517, 0.4114, 0.5951], ["Mg", 0.8661, 0.5579, 0.887], ["Hf", 0.6022, 0.1924, 0.8352], ["N", 0.6404, 0.8144, 0.8227], ["O", 0.8152, 0.0184, 0.9505], ["O", 0.3276, 0.5341, 0.7354], ["N", 0.053, 0.8231, 0.5311], ["N", 0.2055, 0.3549, 0.6401], ["O", 0.2873, 0.5111, 0.9575], ["Mg", 0.4154, 0.1776, 0.7626], ["N", 0.4368, 0.2607, 0.6256], ["O", 0.654, 0.2115, 0.6856], ["Hf", 0.134, 0.7327, 0.6928], ["Mg", 0.6001, 0.402, 0.5256], ["Mg", 0.9501, 0.1954, 0.5016], ["N", 0.9459, 0.3778, 0.6273], ["N", 0.4872, 0.0576, 0.4789], ["N", 0.5761, 0.4272, 0.735], ["Mg", 0.0821, 0.8074, 0.8839], ["O", 0.7913, 0.5465, 0.7662], ["Hf", 0.9887, 0.0971, 0.8408], ["O", 0.9847, 0.9518, 0.6103], ["Hf", 0.9582, 0.568, 0.6365], ["Mg", 0.6476, 0.1015, 0.5059], ["O", 0.0072, 0.2549, 0.8022], ["O", 0.5085, 0.4871, 0.5698], ["Mg", 0.3836, 0.6532, 0.6293], ["O", 0.5356, 0.2336, 0.5338], ["N", 0.2805, 0.5887, 0.5769], ["O", 0.7475, 0.5041, 0.9361], ["O", 0.0178, 0.5228, 0.8014], ["N", 0.1181, 0.2702, 0.958], ["Hf", 0.3784, 0.6562, 0.9243], ["O", 0.6574, 0.2458, 0.894], ["Mg", 0.3121, 0.1925, 0.8511], ["Mg", 0.1791, 0.5206, 0.7715], ["O", 0.7684, 0.3073, 0.7932], ["Hf", 0.9011, 0.9098, 0.5106], ["O", 0.5769, 0.1221, 0.7753], ["O", 0.996, 0.7681, 0.953], ["O", 0.8688, 0.8133, 0.7828], ["O", 0.7713, 0.2074, 0.4811], ["O", 0.513, 0.7739, 0.6254], ["N", 0.8519, 0.7464, 0.4801], ["N", 0.0863, 0.5413, 0.6819], ["Mg", 0.434, 0.6159, 0.5345], ["Mg", 0.5243, 0.1475, 0.92], ["O", 0.163, 0.1122, 0.435], ["O", 0.9295, 0.2243, 0.8848], ["O", 0.9633, 0.0673, 0.5448], ["N", 0.6119, 0.1249, 0.977], ["Mg", 0.206, 0.9154, 0.7845], ["O", 0.7277, 0.2026, 0.5973], ["Mg", 0.7152, 0.207, 0.7458], ["Mg", 0.4103, 0.421, 0.7749], ["Mg", 0.931, 0.9539, 0.7481], ["O", 0.146, 0.1472, 0.864], ["Mg", 0.8233, 0.6313, 0.5352], ["O", 0.3646, 0.8528, 0.982], ["O", 0.9675, 0.9476, 0.8801], ["O", 0.7335, 0.8175, 0.9001], ["Hf", 0.8091, 0.8698, 0.8452], ["O", 0.4968, 0.9962, 0.5899], ["O", 0.0194, 0.4748, 0.901], ["Mg", 0.6269, 0.4246, 0.8965], ["O", 0.1573, 0.118, 0.6127], ["O", 0.3248, 0.0201, 0.6689], ["Mg", 0.7167, 0.7101, 0.7774], ["N", 0.6804, 0.4455, 0.6523], ["O", 0.0204, 0.3078, 0.5436], ["O", 0.7797, 0.0356, 0.7364], ["N", 0.5164, 0.3501, 0.8256], ["N", 0.057, 0.0294, 0.7853], ["Hf", 0.1474, 0.1838, 0.7636], ["O", 0.1229, 0.626, 0.9933], ["O", 0.8749, 0.3454, 0.7115], ["Mg", 0.3851, 0.9139, 0.516], ["N", 0.4686, 0.087, 0.86], ["O", 0.0486, 0.2948, 0.4645], ["O", 0.3107, 0.5395, 0.8141], ["Mg", 0.6602, 0.4461, 0.801], ["Mg", 0.1124, 0.5856, 0.933], ["Hf", 0.2947, 0.1983, 0.6591], ["N", 0.3804, 0.8217, 0.777], ["O", 0.4932, 0.7839, 0.5369], ["O", 0.2799, 0.32, 0.5451], ["O", 0.29, 0.268, 0.7929], ["O", 0.7186, 0.696, 0.5777], ["Mg", 0.6594, 0.5351, 0.597], ["N", 0.3215, 0.7618, 0.682], ["Hf", 0.5268, 0.3525, 0.6785], ["N", 0.3576, 0.8662, 0.4537], ["Hf", 0.0827, 0.3052, 0.8979], ["Hf", 0.9074, 0.831, 0.6501], ["O", 0.477, 0.5346, 0.8951], ["O", 0.1264, 0.6968, 0.7526], ["O", 0.1216, 0.1789, 0.6982], ["Hf", 0.3802, 0.9068, 0.6268], ["N", 0.0534, 0.7257, 0.631], ["N", 0.9259, 0.7168, 0.86], ["Mg", 0.2683, 0.4826, 0.6829], ["Mg", 0.5512, 0.1672, 0.5916], ["Hf", 0.6095, 0.7037, 0.8791], ["O", 0.4321, 0.7582, 0.8699], ["Mg", 0.3789, 0.4389, 0.8564], ["Hf", 0.3772, 0.1944, 0.5062], ["N", 0.7402, 0.9639, 0.5419], ["O", 0.7873, 0.0563, 0.8436], ["Mg", 0.292, 0.3331, 0.9478], ["N", 0.3414, 0.3192, 0.456], ["Mg", 0.634, 0.9601, 0.7605], ["Hf", 0.6234, 0.8461, 0.5749], ["O", 0.1506, 0.7962, 0.827], ["O", 0.2661, 0.0605, 0.5275], ["Hf", 0.9232, 0.3897, 0.7737]]}, "structure_after_r2scan": {"lattice_angstrom": [[11.106, 0.0, 0.0], [0.0, 11.106, 0.0], [0.0, 0.0, 32.405]], "sites_fractional": [["Si", 0.0441, 0.0327, 0.4224], ["Ge", 0.2499, 0.2404, 0.4147], ["Si", 0.0089, 0.4176, 0.4436], ["Ge", 0.248, 0.7568, 0.4367], ["Si", 0.4549, 0.9728, 0.4379], ["Ge", 0.7761, 0.2695, 0.4296], ["Si", 0.4432, 0.439, 0.4411], ["Ge", 0.7836, 0.7408, 0.4319], ["Si", 0.1165, 0.3827, 0.381], ["Ge", 0.3884, 0.1051, 0.3806], ["Si", 0.1283, 0.8678, 0.3856], ["Ge", 0.3698, 0.612, 0.3947], ["Si", 0.6061, 0.3657, 0.3934], ["Ge", 0.8875, 0.1308, 0.384], ["Si", 0.6186, 0.8721, 0.3936], ["Ge", 0.8877, 0.6114, 0.383], ["Si", 0.0026, 0.2527, 0.3401], ["Ge", 0.2436, 0.9943, 0.3411], ["Si", 0.0032, 0.7507, 0.3425], ["Ge", 0.2503, 0.5063, 0.3429], ["Si", 0.5053, 0.2459, 0.343], ["Ge", 0.7459, 0.9975, 0.3462], ["Si", 0.502, 0.7399, 0.3485], ["Ge", 0.7368, 0.4934, 0.346], ["Si", 0.1223, 0.125, 0.2999], ["Ge", 0.3778, 0.375, 0.2999], ["Si", 0.1223, 0.625, 0.2999], ["Ge", 0.3778, 0.875, 0.2999], ["Si", 0.6223, 0.125, 0.2999], ["Ge", 0.8778, 0.375, 0.2999], ["Si", 0.6223, 0.625, 0.2999], ["Ge", 0.8778, 0.875, 0.2999], ["Si", 0.0027, 0.0, 0.257], ["Ge", 0.2472, 0.25, 0.257], ["Si", 0.0027, 0.5, 0.257], ["Ge", 0.2472, 0.75, 0.257], ["Si", 0.5027, 0.0, 0.257], ["Ge", 0.7472, 0.25, 0.257], ["Si", 0.5027, 0.5, 0.257], ["Ge", 0.7472, 0.75, 0.257], ["Si", 0.1223, 0.375, 0.2142], ["Ge", 0.3778, 0.125, 0.2142], ["Si", 0.1223, 0.875, 0.2142], ["Ge", 0.3778, 0.625, 0.2142], ["Si", 0.6223, 0.375, 0.2142], ["Ge", 0.8778, 0.125, 0.2142], ["Si", 0.6223, 0.875, 0.2142], ["Ge", 0.8778, 0.625, 0.2142], ["Si", 0.0027, 0.25, 0.1714], ["Ge", 0.2472, 0.0, 0.1714], ["Si", 0.0027, 0.75, 0.1714], ["Ge", 0.2472, 0.5, 0.1714], ["Si", 0.5027, 0.25, 0.1714], ["Ge", 0.7472, 0.0, 0.1714], ["Si", 0.5027, 0.75, 0.1714], ["Ge", 0.7472, 0.5, 0.1714], ["Si", 0.1223, 0.125, 0.1285], ["Ge", 0.3778, 0.375, 0.1285], ["Si", 0.1223, 0.625, 0.1285], ["Ge", 0.3778, 0.875, 0.1285], ["Si", 0.6223, 0.125, 0.1285], ["Ge", 0.8778, 0.375, 0.1285], ["Si", 0.6223, 0.625, 0.1285], ["Ge", 0.8778, 0.875, 0.1285], ["Si", 0.996, 0.007, 0.0853], ["Ge", 0.2442, 0.2521, 0.0873], ["Si", 0.9955, 0.5069, 0.0866], ["Ge", 0.2497, 0.7502, 0.0865], ["Si", 0.5064, 0.9962, 0.0849], ["Ge", 0.7504, 0.251, 0.0834], ["Si", 0.5067, 0.5013, 0.0836], ["Ge", 0.7413, 0.7508, 0.0834], ["Si", 0.1212, 0.3815, 0.0474], ["Ge", 0.3834, 0.1373, 0.0459], ["Si", 0.1113, 0.873, 0.0455], ["Ge", 0.3959, 0.6454, 0.0428], ["Si", 0.6243, 0.3751, 0.038], ["Ge", 0.8911, 0.1385, 0.0382], ["Si", 0.6259, 0.8812, 0.037], ["Ge", 0.867, 0.6216, 0.0402], ["Si", 0.0105, 0.2849, 0.9963], ["Ge", 0.27, 0.9805, 0.0133], ["Si", 0.015, 0.7285, 0.0037], ["Ge", 0.2414, 0.5273, 0.0111], ["Si", 0.5195, 0.2294, 0.9984], ["Ge", 0.7324, 0.0385, 0.9977], ["Si", 0.4823, 0.7862, 0.9921], ["Ge", 0.7731, 0.471, 0.9902], ["Mg", 0.3111, 0.6975, 0.8194], ["N", 0.6212, 0.7178, 0.7225], ["O", 0.2019, 0.7096, 0.9117], ["O", 0.274, 0.0367, 0.7538], ["Hf", 0.7927, 0.292, 0.6525], ["O", 0.4961, 0.4943, 0.4842], ["O", 0.0563, 0.5207, 0.4759], ["O", 0.5307, 0.9464, 0.6912], ["Hf", 0.1377, 0.9958, 0.5665], ["Mg", 0.902, 0.4099, 0.5652], ["O", 0.262, 0.324, 0.8865], ["O", 0.4388, 0.2695, 0.9585], ["O", 0.9651, 0.013, 0.4644], ["O", 0.3839, 0.2681, 0.7139], ["O", 0.6943, 0.5401, 0.8565], ["Mg", 0.0976, 0.281, 0.5962], ["Hf", 0.4297, 0.6758, 0.7296], ["Hf", 0.0035, 0.6962, 0.8068], ["Hf", 0.7025, 0.5555, 0.7084], ["Hf", 0.054, 0.3547, 0.6836], ["O", 0.8833, 0.1271, 0.6535], ["Mg", 0.0518, 0.05, 0.6615], ["Mg", 0.625, 0.8084, 0.6677], ["O", 0.9749, 0.5781, 0.5701], ["O", 0.8914, 0.3623, 0.9827], ["Mg", 0.7819, 0.1355, 0.9056], ["Hf", 0.1384, 0.711, 0.5764], ["N", 0.5072, 0.7181, 0.9476], ["Mg", 0.0497, 0.6968, 0.4806], ["N", 0.7382, 0.9201, 0.6302], ["N", 0.0135, 0.8842, 0.6956], ["Hf", 0.8302, 0.0497, 0.5948], ["O", 0.8628, 0.4074, 0.4382], ["O", 0.8253, 0.6647, 0.665], ["Mg", 0.1448, 0.3875, 0.5113], ["Mg", 0.4721, 0.8972, 0.8321], ["Mg", 0.6855, 0.0418, 0.6771], ["O", 0.7512, 0.469, 0.5455], ["Mg", 0.8675, 0.8655, 0.9302], ["Mg", 0.3626, 0.9302, 0.7168], ["N", 0.2534, 0.8626, 0.5875], ["O", 0.0934, 0.3624, 0.7455], ["O", 0.4168, 0.5022, 0.6505], ["Hf", 0.3533, 0.4091, 0.595], ["Mg", 0.861, 0.5528, 0.8866], ["Hf", 0.5884, 0.1747, 0.8337], ["N", 0.6359, 0.7953, 0.825], ["O", 0.8066, 0.0139, 0.95], ["O", 0.3094, 0.5345, 0.7323], ["N", 0.0533, 0.8222, 0.5315], ["N", 0.2078, 0.3549, 0.6407], ["O", 0.2749, 0.5047, 0.9564], ["Mg", 0.4029, 0.1584, 0.7656], ["N", 0.4388, 0.2626, 0.628], ["O", 0.6526, 0.2174, 0.6905], ["Hf", 0.1328, 0.7313, 0.6929], ["Mg", 0.6005, 0.4027, 0.5256], ["Mg", 0.9543, 0.1952, 0.5018], ["N", 0.946, 0.3768, 0.6279], ["N", 0.4892, 0.0602, 0.4788], ["N", 0.5518, 0.4709, 0.7321], ["Mg", 0.0824, 0.8096, 0.8829], ["O", 0.7807, 0.5353, 0.7649], ["Hf", 0.9737, 0.0912, 0.8412], ["O", 0.9858, 0.9523, 0.6101], ["Hf", 0.9556, 0.5681, 0.6358], ["Mg", 0.6493, 0.1033, 0.5058], ["O", 0.9919, 0.2445, 0.8021], ["O", 0.5083, 0.4881, 0.5694], ["Mg", 0.383, 0.6571, 0.6252], ["O", 0.5361, 0.235, 0.5339], ["N", 0.2781, 0.5871, 0.5755], ["O", 0.7404, 0.5016, 0.9378], ["O", 0.0066, 0.5194, 0.7988], ["N", 0.1104, 0.2609, 0.9584], ["Hf", 0.367, 0.6433, 0.9185], ["O", 0.6419, 0.2398, 0.892], ["Mg", 0.2945, 0.172, 0.8526], ["Mg", 0.1668, 0.5164, 0.7685], ["O", 0.7542, 0.2917, 0.7872], ["Hf", 0.9044, 0.9128, 0.5111], ["O", 0.5628, 0.0824, 0.7766], ["O", 0.9777, 0.761, 0.9572], ["O", 0.8652, 0.8016, 0.7856], ["O", 0.7751, 0.2094, 0.4812], ["O", 0.5148, 0.7714, 0.6221], ["N", 0.8541, 0.7444, 0.4812], ["N", 0.0796, 0.5428, 0.6838], ["Mg", 0.4327, 0.6143, 0.5329], ["Mg", 0.5136, 0.1404, 0.9198], ["O", 0.1634, 0.1112, 0.4345], ["O", 0.9157, 0.2237, 0.885], ["O", 0.9665, 0.0665, 0.5443], ["N", 0.6077, 0.1246, 0.9772], ["Mg", 0.186, 0.8973, 0.7806], ["O", 0.7241, 0.2014, 0.5998], ["Mg", 0.7053, 0.1658, 0.7483], ["Mg", 0.3947, 0.4087, 0.7667], ["Mg", 0.9169, 0.9389, 0.7471], ["O", 0.1291, 0.1344, 0.8671], ["Mg", 0.8278, 0.6293, 0.5354], ["O", 0.3683, 0.8839, 0.9864], ["O", 0.9567, 0.9417, 0.8813], ["O", 0.7266, 0.8013, 0.901], ["Hf", 0.8028, 0.8598, 0.8464], ["O", 0.4976, 0.9976, 0.5878], ["O", 0.0135, 0.4694, 0.902], ["Mg", 0.6249, 0.4186, 0.8976], ["O", 0.1554, 0.1205, 0.6118], ["O", 0.305, 0.0184, 0.6663], ["Mg", 0.7164, 0.6999, 0.7799], ["N", 0.68, 0.4476, 0.653], ["O", 0.021, 0.3081, 0.5441], ["O", 0.7576, 0.0018, 0.7313], ["N", 0.5008, 0.3254, 0.8153], ["N", 0.0399, 0.0174, 0.7861], ["Hf", 0.1327, 0.1708, 0.7636], ["O", 0.1132, 0.62, 0.9952], ["O", 0.8773, 0.3441, 0.7101], ["Mg", 0.3853, 0.9148, 0.5176], ["N", 0.4562, 0.0744, 0.8615], ["O", 0.0555, 0.2952, 0.4655], ["O", 0.3001, 0.5248, 0.8113], ["Mg", 0.642, 0.4288, 0.7931], ["Mg", 0.0985, 0.5874, 0.9338], ["Hf", 0.2963, 0.1998, 0.6623], ["N", 0.3929, 0.8056, 0.7719], ["O", 0.4954, 0.7821, 0.5346], ["O", 0.2828, 0.3207, 0.5446], ["O", 0.2693, 0.24, 0.7955], ["O", 0.722, 0.6968, 0.5765], ["Mg", 0.6588, 0.5372, 0.5965], ["N", 0.3209, 0.7541, 0.6803], ["Hf", 0.5259, 0.3622, 0.6789], ["N", 0.3574, 0.8691, 0.4545], ["Hf", 0.0724, 0.2972, 0.8981], ["Hf", 0.9072, 0.8343, 0.6493], ["O", 0.4711, 0.5157, 0.8921], ["O", 0.1225, 0.7125, 0.7541], ["O", 0.1211, 0.1784, 0.6979], ["Hf", 0.3871, 0.9109, 0.6271], ["N", 0.0514, 0.7245, 0.6314], ["N", 0.9269, 0.7118, 0.8623], ["Mg", 0.2613, 0.4965, 0.6777], ["Mg", 0.5495, 0.1694, 0.5916], ["Hf", 0.6032, 0.6907, 0.8769], ["O", 0.4221, 0.741, 0.8659], ["Mg", 0.3737, 0.4184, 0.8512], ["Hf", 0.3787, 0.1959, 0.5063], ["N", 0.742, 0.9678, 0.5409], ["O", 0.7741, 0.0481, 0.8454], ["Mg", 0.2836, 0.3297, 0.9461], ["N", 0.3442, 0.3199, 0.4551], ["Mg", 0.6036, 0.9184, 0.7494], ["Hf", 0.626, 0.8461, 0.5723], ["O", 0.156, 0.786, 0.8283], ["O", 0.2688, 0.063, 0.5277], ["Hf", 0.9126, 0.3804, 0.7722]]}, "definitions": "The barrier for holes is the channel's valence edge less the insulator's, and that for electrons is the insulator's conduction edge less the channel's. By our own rule, the glass's valence edge passes over one filled level for every 20 anions, which in oxides usually puts it 0.2 to 0.7 eV under the highest, and with nitrogen can put it further. Its conduction edge passes over up to as many empty levels that are spread over fewer than ten atoms.", "run_times": ["r²SCAN and HSE06 on the channel's crystal in our DFT code (8 atoms): 40 s on 16 vCPUs (AMD EPYC).", "melt, quench and vibrations of the glass with PET-MAD, 6 runs (122 atoms): 2,078 to 2,417 s each on 4 vCPUs (AMD EPYC).", "r²SCAN relaxation of the glass in our DFT code, 6 runs (122 atoms): 138 to 551 s each on 16 vCPUs (AMD EPYC).", "levels of the glass in our DFT code, once with HSE06 and twice with dielectric-dependent PBE0, 6 runs (122 atoms): 634 to 1,197 s each on 16 vCPUs (AMD EPYC).", "melt and quench of the insulator on the channel with PET-MAD, 10 runs (246 atoms): 871 to 1,387 s each on 16 vCPUs (AMD EPYC, Intel Xeon).", "r²SCAN relaxation of the stack in our DFT code, 10 runs (246 atoms): 248 to 1,042 s each on 16 vCPUs (AMD EPYC, Intel Xeon)."]}